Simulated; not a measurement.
{"formula": "MgS", "space_group": "P6_3mc", "property": "spin–orbit splittings at the band edges", "method": {"name": "r²SCAN with spin–orbit coupling", "program": "dft", "known_error": "In our tests on 11 semiconductors with no atom heavier than tellurium, r²SCAN's split-off energies were typically 5% under the measured ones (in Carrier and Wei, arXiv:cond-mat/0403409), while its gaps are usually too narrow, and its spin splittings have had only one test against measurement (Sakano et al., arXiv:1205.3005)."}, "notes": ["The bands, and so the gap, were made self-consistent with spin–orbit coupling, with no atom moved.", "The remaining notes are on the crystal's structure and ground state.", "The gap in r²SCAN is typically 20 to 30% too narrow, by our tests."], "values": {"r²SCAN_gap_without_the_coupling_eV": 4.15, "r²SCAN_gap_with_the_coupling_eV": 4.14, "valence_top_at": "Γ", "conduction_bottom_at": "Γ", "valence_split_off_energy_eV": 0.082, "valence_spin_splitting_meV": 0, "valence_spin_splitting_coefficient_α_eV_Å": "under 0.05", "conduction_spin_splitting_meV": 0, "conduction_spin_splitting_coefficient_α_eV_Å": "under 0.05"}, "structure": {"cell": {"a": 4.029, "c": 6.455}, "sites": [["Mg", "2b", "1/3", "2/3", 0], ["S", "2b", "1/3", "2/3", 0.3806]], "relaxed_in": "r²SCAN", "starting_structure": "a calculated one from the Open Quantum Materials Database"}, "ground_state": {"method": "r²SCAN", "program": "dft", "energy_above_hull_meV_per_atom": 23, "magnetic_order": "none"}, "notes_on_the_results": {"notes": ["Without the coupling, the valence edge at Γ has three levels within 116 meV. With it, the second pair of levels there lies 98 meV lower than the first, and the third 163 meV lower. That fits one threefold level which the crystal field has split, with a split-off energy of 82 meV, though the levels' orbitals weren't examined.", "Without the coupling, the conduction edge isn't a threefold level that lies clear of the other bands, so it gets no split-off energy.", "Spins at the valence edge: the band's two branches lie within 1 meV of each other. Near Γ they have no splitting that is linear in k, or one with a coefficient under 0.05 eV Å. The fit gives about 0.031, which is too small to be resolved here.", "Spins at the conduction edge: the band's two branches lie within 1 meV of each other. Near Γ they have no splitting that is linear in k, or one with a coefficient under 0.05 eV Å.", "The remaining notes are on the crystal's structure and ground state.", "The crystal lies 23 meV per atom above another structure of this formula, a measured one (COD 9008672) in space group Fm-3m."]}, "run_times": {"this_property": ["r²SCAN+SOC single point with band energies (4 atoms, 144 k-points, with a search for the band edges over many further k-points): 7 s on 16 vCPUs (AMD EPYC)."]}}